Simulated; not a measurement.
{"formula": "Ca2GdO3", "space_group": "P-3m1", "property": "altermagnetism and spin splitting", "method": {"name": "r²SCAN", "program": "dft", "known_error": "Its classing of a given order agreed with a second analysis for all 137 antiferromagnets in our tests, so it is as sure as the calculated order and structure."}, "notes": ["These values belong to the calculated collinear order, which may well not be the real one, and another order would have others.", "The remaining notes are on the crystal's structure and ground state.", "Without a U, r²SCAN can turn an insulating oxide or halide with moments into a metal.", "r²SCAN can choose the wrong magnetic order in a metal."], "caution": "The crystal's structure or ground state is in some doubt; see the notes after the results.", "values": {"is_altermagnet": false, "largest_spin_moment_within_a_sphere_μB": 6.96}, "structure": {"cell": {"a": 3.387, "c": 8.444}, "sites": [["Ca", "2d", "1/3", "2/3", 0.3371], ["Gd", "1a", 0, 0, 0], ["O", "1b", 0, 0, 0.5], ["O", "2d", "1/3", "2/3", 0.8279]], "relaxed_in": "r²SCAN", "starting_structure": "a calculated one from the Open Quantum Materials Database"}, "ground_state": {"method": "r²SCAN", "program": "dft", "energy_above_hull_meV_per_atom": 73, "magnetic_order": "antiferromagnetic"}, "notes_on_the_results": {"notes": ["In the calculated order, spins are opposed in 2/3 of the Gd–Gd pairs at 3.39 Å. The real crystal's pattern can be another.", "It isn't an altermagnet, since a translation takes one spin's atoms to the other's, which makes the two spins' bands the same at every k-point. None of the orders that were searched is one.", "The remaining notes are on the crystal's structure and ground state.", "A non-collinear magnetic order, of which none was calculated, is likely to be lower.", "In its magnetic order, a distortion shifts atoms by up to 0.01 Å, which is averaged out in the structure that is given."]}}